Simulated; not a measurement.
{"formula": "Ni15CuSn4", "space_group": "P4/mmm", "property": "magnetic ground state among collinear orders", "method": {"name": "r²SCAN", "program": "dft", "known_error": "On metals of V to Ni other than oxides and halides in our tests, it told rightly whether a magnet has a net moment or is an antiferromagnet in 82 of 96, made strong magnets' net moments 14% too large on average, and gave moments to 13 of 22 that have no magnetic order. Its competing phases and elements may have used any of our builds. Put on one zero, their energies agreed within 0.13 meV per atom in nine of ten, but about one magnetic run in fifty ended in another state."}, "notes": ["The moments are spins alone, and a site's is that within a sphere whose radius is about 0.4 of its atom's shortest bond.", "A label such as Ni1 counts that element's sites, in the structure's order.", "The values with spin–orbit coupling rest on a further run, with no atom moved and the spins started along c. All the others leave it out.", "Moments that are too large can reverse the polarisation's sign, as they do in iron.", "In our tests r²SCAN made most magnetic metals' net moments too large, a few by over half. A weak moment can be several times too large, and even a large one may not be real."], "caution": "Some of these results are doubtful; see the notes after them.", "values": {"magnetic_order": "ferromagnetic", "kind_of_order_is_decided_in_this_method": false, "net_moment_μB_per_formula_unit": 3.1, "magnetisation_T": 0.15, "site_moments_μB": {"Ni1": 0.73, "Ni2": 0.05, "Ni3": 0.19, "Ni4": 0.06, "Ni5": 0.45, "Ni6": 0.1, "Cu": 0.04}, "spin_polarisation_at_fermi_level_percent": -61, "with_spin_orbit": {"sizes_of_spin_moments_μB": {"Ni": {"from": 0.07, "to": 0.73}}, "net_spin_moment_μB_per_formula_unit": 3.19}, "without_it_on_the_same_k_points": {"sizes_of_spin_moments_μB": {"Ni": {"from": 0.07, "to": 0.73}}, "net_spin_moment_μB_per_formula_unit": 3.22}, "list_of_orders": [{"order": "parallel spins", "energy_meV_per_magnetic_atom": 0}, {"order": "spins opposed in none of the Ni1–Ni1 pairs at 3.67 Å, none of the Ni5–Ni5 pairs at 3.67 Å and all at 14.84 Å", "energy_meV_per_magnetic_atom": 1.0}, {"order": "parallel spins (no moment on Ni)", "energy_meV_per_magnetic_atom": 39}]}, "structure": {"cell": {"a": 3.67, "c": 18.104}, "sites": [["Ni", "1a", 0, 0, 0], ["Ni", "2e", 0, 0.5, 0.5], ["Ni", "2g", 0, 0, 0.1944], ["Ni", "2g", 0, 0, 0.3978], ["Ni", "4i", 0, 0.5, 0.09], ["Ni", "4i", 0, 0.5, 0.2949], ["Cu", "1c", 0.5, 0.5, 0], ["Sn", "2h", 0.5, 0.5, 0.1914], ["Sn", "2h", 0.5, 0.5, 0.3974]], "relaxed_in": "r²SCAN", "starting_structure": "a calculated one from the Alexandria database"}, "ground_state": {"method": "r²SCAN", "program": "dft", "energy_above_hull_meV_per_atom": 30}, "notes_on_the_results": {"notes": ["By their coarse meshes of k-points, the list's energies can be several meV off.", "The polarisation is averaged over about 0.1 eV, and is negative since it favours the minority spin.", "The magnetic order is undecided, since the lowest states are too close to rank with confidence. One of them has opposed spins and no net moment, and the values are for another.", "This is the lowest state found from 16 collinear starts. The list's distances and energies, per magnetic atom, are from rougher runs with fewer k-points, on the structure relaxed from parallel spins. With the full k-points, and relaxed only where that promised a gain, the best other state lies 0.9 meV per magnetic atom higher. The list leaves out further states, from +41 up. The atoms that count as magnetic here are 1/3 of the Ni."]}}